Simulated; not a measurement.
{"formula": "GeTe", "space_group": "R3m", "property": "a dopant's or impurity's charge states, levels and formation energy", "of": {"defect": "Ta on Ge's site"}, "series": ["Guests on Ge's site in GeTe (R3m)", "Ta on Ge's site in different crystals"], "results": {"r²SCAN+rVV10": {"method": {"name": "r²SCAN+rVV10 supercell at one k-point, searched from several starting structures in PBEsol, corrected for its size, and set against HSE06's band edges, with the energies of the states that are stable or nearly so from a larger supercell of 100 atoms at four k-points", "program": "VASP 6.6.1 for the supercells and the alignment of the band edges, and our DFT code for the host's permittivities, gap in HSE06 and competing phases, with our own scripts for the search, the relaxations and the size correction", "known_error": "As it's run here, against 33 measured levels of 4d and 5d metals on a site (21 in Si or Ge), this method was 0.18 eV off on average, or 14% of the gap (35% at worst), and mostly too high, where guessing mid-gap is 26% off. Any that it didn't find in the gap (5) count as at its edge. That passed our mark. For impurities of all sorts it missed our pass mark in Ge, since it lacked over a fifth of the levels and it often mistook the change from one guest to another: 29 levels were 24% of the gap off on average, and mostly too high. The tests of the method as it's run here weren't blind: the calculation, and our rules for which values count, were refined after results on those cases had been seen, though nothing was fitted to them. Formation energies were checked only for 8 interstitial 3d metals in Si, and were 0.43 eV (16%) from measured ones on average, and mostly too low.", "formation_energies": "They are VASP's, all lowered by 0.03 eV, which is our DFT code's difference from it on single points at a charge of +1, each with its own elements. That is because VASP's PAW files here are lighter."}, "values": {"host_band_gap_in_HSE06_eV": 0.72, "stable_charges": [3, 2, 1, 0], "further_charges_may_be_stable": true, "transition_levels": [{"charges": "+3/+2", "above_valence_band_eV": 0.21, "below_conduction_band_eV": 0.51}, {"charges": "+2/+1", "above_valence_band_eV": 0.28, "below_conduction_band_eV": 0.44}, {"charges": "+1/0", "above_valence_band_eV": 0.44, "below_conduction_band_eV": 0.28}], "formation_energy_with_fermi_level_at_valence_band_top_eV": {"+3": 1.68, "+2": 1.89, "+1": 2.17, "0": 2.61, "-3": 4.97}, "formation_energy_with_fermi_level_in_mid_gap_eV": 2.53, "growth_for_these_energies": {"favours_the_defect": "most", "chemical_potentials_from_elements_at_0_K_eV": {"Ta": -1.33, "Ge": 0.0}, "in_equilibrium_with": ["elemental Ge", "solid GeTa₂Te₄ (structure by analogy)"]}, "unpaired_electrons": {"+3": 0, "+2": 1, "+1": 2, "0": 1}, "capture_of_a_carrier": {"check_of_the_relaxation_energy": {"method": "r²SCAN+rVV10 in VASP, on its own structures, corrected for each cell's size", "in_the_first_supercell_at_one_k_point_eV": 0.06, "in_100_atoms_with_four_k_points_eV": 0.04, "note": "With those four the defect's level is a partly filled band, which can hide a real Jahn–Teller distortion, so that cell's value may itself be too low."}, "charge_before": 2, "captures": "electron", "zero_phonon_line_eV": 0.44, "relaxation_energy_eV": 0.06, "mean_phonon_energy_meV": null, "huang_rhys_factor": null, "classical_barrier_to_nonradiative_capture_eV": null, "emission_peak_if_radiative_eV": 0.38, "emission_width_at_300_K_eV": 0.13}}, "bader_charges": {"method": "Bader's partition of r²SCAN+rVV10's density in our DFT code, on VASP's structures and spins, in units of e. They are usually much smaller than formal charges.", "by_the_cell's_charge": {"+3": {"guest": 1.36, "atom_that_it_replaces": 0.39, "nearest_neighbours": [{"element": "Ge", "count": 3, "mean_charge": 0.28, "in_the_perfect_crystal": 0.39}, {"element": "Te", "count": 4, "mean_charge": -0.42, "in_the_perfect_crystal": -0.39}]}, "+2": {"guest": 1.29, "atom_that_it_replaces": 0.39, "nearest_neighbours": [{"element": "Ge", "count": 3, "mean_charge": 0.24, "in_the_perfect_crystal": 0.39}, {"element": "Te", "count": 4, "mean_charge": -0.44, "in_the_perfect_crystal": -0.39}]}, "+1": {"guest": 1.18, "atom_that_it_replaces": 0.39, "nearest_neighbours": [{"element": "Ge", "count": 3, "mean_charge": 0.23, "in_the_perfect_crystal": 0.39}, {"element": "Te", "count": 4, "mean_charge": -0.47, "in_the_perfect_crystal": -0.39}]}, "0": {"guest": 1.12, "atom_that_it_replaces": 0.39, "nearest_neighbours": [{"element": "Ge", "count": 3, "mean_charge": 0.18, "in_the_perfect_crystal": 0.39}, {"element": "Te", "count": 4, "mean_charge": -0.47, "in_the_perfect_crystal": -0.39}]}}}, "second_code": {"method": "Our DFT code repeated the stable states in r²SCAN+rVV10 as single points on VASP's structures and spins, with its own PAW files and its own energies of the elements. It then searched each for a lower electronic state, with the spin free and the atoms held. The structures, the band edges, any change in a larger supercell and any hydrogen-like estimate are taken from the first calculation, so those aren't checked.", "levels_above_valence_band": {"(+3/+2)": {"VASP_eV": 0.21, "dft_eV": 0.21, "difference_as_percent_of_the_gap": 0.7}, "(+2/+1)": {"VASP_eV": 0.28, "dft_eV": 0.28, "difference_as_percent_of_the_gap": -0.7}, "(+1/0)": {"VASP_eV": 0.44, "dft_eV": 0.46, "difference_as_percent_of_the_gap": 1.5}}, "formation_energy_from_the_elements_in_mid_gap": {"VASP_eV": 1.23, "dft_eV": 1.2, "difference_as_percent": -2.4}, "search_by_charge": {"+3": "It found no state more than 0.05 eV lower.", "+2": "It found no state more than 0.05 eV lower.", "+1": "It found no state more than 0.05 eV lower.", "0": "It found no state more than 0.05 eV lower."}}}, "HSE06": {"method": {"name": "HSE06 supercell at one k-point, with the atoms relaxed from where r²SCAN+rVV10 left them after a search in PBEsol, and also from where the other hybrid did, and corrected for its size, with r²SCAN+rVV10's changes of energy in a larger supercell of 100 atoms at four k-points", "program": "Our DFT code, after the semilocal runs in VASP 6.6.1, with our own scripts for the search, the relaxations and the size correction", "known_error": "As it's run here, against 33 measured levels of 4d and 5d metals on a site (21 in Si or Ge), this method was 0.12 eV off on average, or 10% of the gap (32% at worst), and mostly too high, where guessing mid-gap is 26% off. Any that it didn't find in the gap (6) count as at its edge. That passed our mark. For impurities of all sorts it missed our pass mark in Ge, since it lacked over a fifth of the levels and it often mistook the change from one guest to another: 30 levels were 24% of the gap off on average, and mostly too high. The tests of the method as it's run here weren't blind: the calculation, and our rules for which values count, were refined after results on those cases had been seen, though nothing was fitted to them."}, "values": {"host_band_gap_eV": 0.72, "stable_charges": [3, 2, 1, 0], "further_charges_may_be_stable": true, "transition_levels": [{"charges": "+3/+2", "above_valence_band_eV": 0.17, "below_conduction_band_eV": 0.55}, {"charges": "+2/+1", "above_valence_band_eV": 0.24, "below_conduction_band_eV": 0.48}, {"charges": "+1/0", "above_valence_band_eV": 0.49, "below_conduction_band_eV": 0.23}], "capture_of_a_carrier": {"check_of_the_relaxation_energy": {"method": "r²SCAN+rVV10 in VASP, on its own structures, corrected for each cell's size", "in_the_first_supercell_at_one_k_point_eV": 0.06, "in_100_atoms_with_four_k_points_eV": 0.04, "note": "With those four the defect's level is a partly filled band, which can hide a real Jahn–Teller distortion, so that cell's value may itself be too low."}, "charge_before": 2, "captures": "electron", "zero_phonon_line_eV": 0.48, "relaxation_energy_eV": 0.09, "mean_phonon_energy_meV": null, "huang_rhys_factor": null, "classical_barrier_to_nonradiative_capture_eV": null, "emission_peak_if_radiative_eV": 0.39, "emission_width_at_300_K_eV": 0.16}}}, "DD-RSH-CAM": {"method": {"name": "DD-RSH-CAM supercell at one k-point, with the atoms relaxed from where r²SCAN+rVV10 left them after a search in PBEsol, and also from where the other hybrid did, and corrected for its size, with r²SCAN+rVV10's changes of energy in a larger supercell of 100 atoms at four k-points", "program": "Our DFT code, after the semilocal runs in VASP 6.6.1, with our own scripts for the search, the relaxations and the size correction", "known_error": "As it's run here, against 31 measured levels of 4d and 5d metals on a site (21 in Si or Ge), this method was 0.17 eV off on average, or 13% of the gap (32% at worst), and mostly too high, where guessing mid-gap is 25% off. Any that it didn't find in the gap (6) count as at its edge. That passed our mark. It gave no value for 2 more. For impurities of all sorts it missed our pass mark in Ge, since it lacked over a fifth of the levels and it often mistook the change from one guest to another: 30 levels were 23% of the gap off on average, and mostly too high. The tests of the method as it's run here weren't blind: the calculation, and our rules for which values count, were refined after results on those cases had been seen, though nothing was fitted to them."}, "values": {"host_band_gap_eV": 0.54, "stable_charges": [3, 2, 1, 0], "further_charges_may_be_stable": true, "transition_levels": [{"charges": "+3/+2", "above_valence_band_eV": 0.08, "below_conduction_band_eV": 0.46}, {"charges": "+2/+1", "above_valence_band_eV": 0.2, "below_conduction_band_eV": 0.33}, {"charges": "+1/0", "above_valence_band_eV": 0.28, "below_conduction_band_eV": 0.25}], "capture_of_a_carrier": {"charge_before": 0, "captures": "hole", "zero_phonon_line_eV": 0.28, "relaxation_energy_eV": 0.06, "mean_phonon_energy_meV": null, "huang_rhys_factor": null, "classical_barrier_to_nonradiative_capture_eV": null, "emission_peak_if_radiative_eV": 0.23, "emission_width_at_300_K_eV": 0.13}}}}, "agreement": "The functionals r²SCAN+rVV10, HSE06 and DD-RSH-CAM agree that this defect can turn positive (a donor level), and that it is stable at a charge of +3, +2, +1 and 0. A level counts here however deep it is, and needn't dope the crystal. Further charges may be stable in each. Of the levels that can be compared, (+1/0) differs most: r²SCAN+rVV10, HSE06 and DD-RSH-CAM put it 61%, 68% and 52% of the way up their gaps, and differ by 16% of the gap. These results aren't independent: the hybrids start from r²SCAN+rVV10's structures and spins, or from each other's, and try no other charge, and r²SCAN+rVV10 takes HSE06's band edges. At a charge of +1 their spins differ, with a net moment of 2 μB in r²SCAN+rVV10, 2 μB in HSE06 and 0 μB in DD-RSH-CAM.", "formation_energy_from_the_elements_in_mid_gap": {"about": "The guest comes from its element at 0 K, and any atom that it replaces returns to its own, so no compound limits their chemical potentials. The Fermi level is in the middle of HSE06's gap, and each method has its own lowest charge there. The elements have r²SCAN's structures and magnetic orders in each method, but for weak moments and moves worth under 0.05 eV, and any change that r²SCAN found in a larger supercell is added in each, unless the notes on HSE06 say otherwise. Unless it's noted otherwise, the r²SCAN and rev-vdW-DF2 values are VASP's, shifted by our DFT code's difference from it on single points in r²SCAN. The HSE06 value comes from the same code and supercells as its levels, with no dispersion forces. The rev-vdW-DF2 value comes from single points in VASP on r²SCAN's structures and spins, at each charge within 0.5 eV of the lowest in r²SCAN. HSE06's and rev-vdW-DF2's formation energies haven't been checked against measurements. The charge in mid-gap is +1 in r²SCAN+rVV10, +1 in HSE06, 0 in rev-vdW-DF2. HSE06's value rests on elemental Ta, and a hybrid is poorly suited to a metal with partly filled d bands.", "r²SCAN+rVV10": {"program": "VASP, shifted towards our DFT code", "charge": 1, "energy_eV": 1.2}, "HSE06": {"program": "our DFT code", "charge": 1, "energy_eV": 1.15, "by_charge_with_fermi_level_at_valence_band_top_eV": {"+3": 0.38, "+2": 0.55, "+1": 0.79, "0": 1.28}}, "rev-vdW-DF2": {"program": "VASP, shifted towards our DFT code", "charge": 0, "energy_eV": 1.89}, "agreement": {"on_the_sign": "they agree", "spread_eV": 0.74, "spread_as_percent_of_the_mean_size": 52}}, "explaining_quantities": {"about": "These are for the first supercell, and the charges that came out stable, except those whose energy is only an estimate. Each functional relaxes from the last one's structure, and stops once it's predicted to gain under 8 meV more (16 in r²SCAN, after its first step), so distances may be a few hundredths of an Å off its own minimum, or still the last one's. One k-point can split bonds that should be equal, by as much as 6% for a soft centre in a narrow gap, and so a splitting of that size doesn't show a real distortion. A guest's move off its site may be false too. Orbitals are Kohn–Sham ones at the supercell's one k-point, which misses the band edges, and count from that functional's own valence-band top with no correction for the cell's charge, so they aren't transition levels. The nearest atoms needn't all be bonded.", "host_band_edges_on_r²SCAN+rVV10's_structure_with_the_mean_potentials_aligned": {"r²SCAN+rVV10": {"valence_band_top_eV": 0.0, "conduction_band_bottom_eV": 0.52}, "HSE06": {"valence_band_top_eV": -0.11, "conduction_band_bottom_eV": 0.61}}, "host_static_permittivity_in_r²SCAN_principal_values": [39.2, 105.8, 105.8], "r²SCAN+rVV10": {"moments_and_shares": "within VASP's atomic spheres", "nearest_atoms_of_the_replaced_atom_Å": {"Te": [2.8, 2.86, 2.86, 3.17, 3.18, 3.23]}, "by_charge": {"+3": {"nearest_atoms_Å": {"Te": [2.63, 2.78, 2.78, 2.79], "Ge": [2.79, 2.79, 2.82]}, "guest_off_its_site_Å": 2.73, "largest_move_of_a_host_atom_Å": 0.37, "the_cell's_moment_μB": 0, "highest_filled_orbital": {"eV": -0.44, "percent_on_the_guest": 4}, "lowest_empty_orbital": {"eV": 0.14, "percent_on_the_guest": 32}}, "+2": {"nearest_atoms_Å": {"Te": [2.69, 2.8, 2.8, 2.83], "Ge": [2.75, 2.77, 2.77]}, "guest_off_its_site_Å": 2.76, "largest_move_of_a_host_atom_Å": 0.35, "the_cell's_moment_μB": 1, "moment_on_the_guest_μB": 0.39, "highest_filled_orbital": {"eV": -0.05, "percent_on_the_guest": 30}, "lowest_empty_orbital": {"eV": 0.25, "percent_on_the_guest": 29}}, "+1": {"nearest_atoms_Å": {"Ge": [2.71, 2.77, 2.77], "Te": [2.74, 2.8, 2.8, 2.86]}, "guest_off_its_site_Å": 2.74, "largest_move_of_a_host_atom_Å": 0.39, "the_cell's_moment_μB": 2, "moment_on_the_guest_μB": 0.83, "highest_filled_orbital": {"eV": 0.1, "percent_on_the_guest": 42}, "lowest_empty_orbital": {"eV": 0.33, "percent_on_the_guest": 25}}, "0": {"nearest_atoms_Å": {"Ge": [2.64, 2.72, 2.72], "Te": [2.71, 2.83, 2.83, 2.89]}, "guest_off_its_site_Å": 2.84, "largest_move_of_a_host_atom_Å": 0.46, "the_cell's_moment_μB": 1, "moment_on_the_guest_μB": 0.49, "highest_filled_orbital": {"eV": 0.18, "percent_on_the_guest": 42}, "lowest_empty_orbital": {"eV": 0.59, "percent_on_the_guest": 20}}}}, "HSE06": {"moments_and_shares": "Hirshfeld's and Voronoi's, in our DFT code", "nearest_atoms_of_the_replaced_atom_Å": {"Te": [2.8, 2.86, 2.86, 3.18, 3.18, 3.23]}, "by_charge": {"+3": {"nearest_atoms_Å": {"Te": [2.6, 2.77, 2.77, 2.79], "Ge": [2.79, 2.8, 2.83]}, "guest_off_its_site_Å": 2.74, "largest_move_of_a_host_atom_Å": 0.37, "the_cell's_moment_μB": 0, "highest_filled_orbital": {"eV": -0.5, "percent_on_the_guest": 2}, "lowest_empty_orbital": {"eV": 0.39, "percent_on_the_guest": 22}}, "+2": {"nearest_atoms_Å": {"Te": [2.65, 2.8, 2.8, 2.83], "Ge": [2.76, 2.77, 2.77]}, "guest_off_its_site_Å": 2.78, "largest_move_of_a_host_atom_Å": 0.33, "the_cell's_moment_μB": 1, "moment_on_the_guest_μB": 0.53, "highest_filled_orbital": {"eV": -0.1, "percent_on_the_guest": 21}, "lowest_empty_orbital": {"eV": 0.52, "percent_on_the_guest": 19}}, "+1": {"nearest_atoms_Å": {"Te": [2.7, 2.81, 2.81, 2.86], "Ge": [2.72, 2.77, 2.77]}, "guest_off_its_site_Å": 2.76, "largest_move_of_a_host_atom_Å": 0.37, "the_cell's_moment_μB": 2, "moment_on_the_guest_μB": 1.06, "highest_filled_orbital": {"eV": 0.05, "percent_on_the_guest": 30}, "lowest_empty_orbital": {"eV": 0.62, "percent_on_the_guest": 16}}, "0": {"nearest_atoms_Å": {"Ge": [2.66, 2.72, 2.72], "Te": [2.69, 2.81, 2.82, 2.87]}, "guest_off_its_site_Å": 2.82, "largest_move_of_a_host_atom_Å": 0.42, "the_cell's_moment_μB": 1, "moment_on_the_guest_μB": 0.62, "highest_filled_orbital": {"eV": 0.15, "percent_on_the_guest": 18}, "lowest_empty_orbital": {"eV": 0.85, "percent_on_the_guest": 14}}}}, "DD-RSH-CAM": {"moments_and_shares": "Hirshfeld's and Voronoi's, in our DFT code", "nearest_atoms_of_the_replaced_atom_Å": {"Te": [2.81, 2.87, 2.87, 3.17, 3.17, 3.22]}, "by_charge": {"+3": {"nearest_atoms_Å": {"Te": [2.61, 2.79, 2.79, 2.8], "Ge": [2.79, 2.79, 2.82]}, "guest_off_its_site_Å": 2.76, "largest_move_of_a_host_atom_Å": 0.37, "the_cell's_moment_μB": 0, "highest_filled_orbital": {"eV": -0.49, "percent_on_the_guest": 3}, "lowest_empty_orbital": {"eV": 0.2, "percent_on_the_guest": 21}}, "+2": {"nearest_atoms_Å": {"Te": [2.66, 2.8, 2.8, 2.83], "Ge": [2.76, 2.77, 2.77]}, "guest_off_its_site_Å": 2.8, "largest_move_of_a_host_atom_Å": 0.34, "the_cell's_moment_μB": 1, "moment_on_the_guest_μB": 0.47, "highest_filled_orbital": {"eV": -0.12, "percent_on_the_guest": 20}, "lowest_empty_orbital": {"eV": 0.29, "percent_on_the_guest": 19}}, "+1": {"nearest_atoms_Å": {"Te": [2.67, 2.82, 2.82, 2.86], "Ge": [2.69, 2.73, 2.73]}, "guest_off_its_site_Å": 2.86, "largest_move_of_a_host_atom_Å": 0.41, "the_cell's_moment_μB": 0, "highest_filled_orbital": {"eV": -0.03, "percent_on_the_guest": 20}, "lowest_empty_orbital": {"eV": 0.49, "percent_on_the_guest": 28}}, "0": {"nearest_atoms_Å": {"Ge": [2.67, 2.72, 2.72], "Te": [2.67, 2.82, 2.83, 2.88]}, "guest_off_its_site_Å": 2.86, "largest_move_of_a_host_atom_Å": 0.42, "the_cell's_moment_μB": 1, "moment_on_the_guest_μB": 0.59, "highest_filled_orbital": {"eV": 0.13, "percent_on_the_guest": 31}, "lowest_empty_orbital": {"eV": 0.66, "percent_on_the_guest": 13}}}}}, "structure": {"host": {"relaxed_in": "r²SCAN+rVV10", "relaxed_by": "our DFT code", "cell": {"a": 4.171, "c": 10.808}, "sites": [["Ge", "3a", 0, 0, 0], ["Te", "3a", 0, 0, 0.4678]], "starting_structure": "a calculated one from the Materials Project"}, "defect_in_r²SCAN+rVV10": {"supercell_vectors_Å": [[0.0, 0.0, -10.808], [10.428, 6.021, -3.603], [0.0, -12.042, -3.603]], "the_16_nearest_atoms_from_the_guest_by_charge_Å": {"+3": [["Te", -0.03, -0.02, 2.63], ["Te", -0.01, 2.47, -1.27], ["Te", 2.13, -1.25, -1.27], ["Ge", -2.32, 1.31, 0.82], ["Ge", -0.02, -2.67, 0.82], ["Te", -2.15, -1.24, -1.28], ["Ge", 2.35, 1.35, 0.79], ["Ge", -4.01, -2.32, 0.69], ["Ge", 4.02, -2.38, 0.76], ["Ge", -0.05, 4.68, 0.76], ["Te", -2.09, 3.59, 2.32], ["Te", -4.15, 0.0, 2.33], ["Te", -2.08, -3.59, 2.33], ["Te", 2.06, -3.61, 2.32], ["Te", 4.17, -0.02, 2.35], ["Te", 2.08, 3.62, 2.35]], "+2": [["Te", -0.07, -0.05, 2.69], ["Ge", 2.29, 1.32, 0.78], ["Ge", -0.05, -2.65, 0.79], ["Ge", -2.32, 1.29, 0.79], ["Te", 0.0, 2.47, -1.31], ["Te", 2.14, -1.24, -1.31], ["Te", -2.18, -1.26, -1.29], ["Ge", 3.99, -2.39, 0.71], ["Ge", -4.04, -2.33, 0.67], ["Ge", -0.07, 4.67, 0.72], ["Te", -2.11, 3.57, 2.3], ["Te", 2.05, -3.62, 2.3], ["Te", 4.15, -0.02, 2.32], ["Te", 2.05, 3.6, 2.32], ["Te", -2.1, -3.6, 2.32], ["Te", -4.17, -0.02, 2.32]], "+1": [["Ge", 2.24, 1.28, 0.81], ["Te", -0.13, -0.08, 2.74], ["Ge", -2.33, 1.27, 0.78], ["Ge", -0.06, -2.66, 0.79], ["Te", -0.03, 2.47, -1.31], ["Te", 2.13, -1.28, -1.31], ["Te", -2.22, -1.29, -1.26], ["Ge", 3.99, -2.41, 0.71], ["Ge", -0.09, 4.67, 0.73], ["Te", 2.03, 3.59, 2.32], ["Te", 4.13, -0.04, 2.32], ["Te", -2.12, 3.56, 2.31], ["Ge", -4.07, -2.36, 0.7], ["Te", 2.03, -3.63, 2.31], ["Te", 4.01, 2.3, -1.14], ["Te", -4.18, -0.03, 2.34]], "0": [["Ge", 2.19, 1.27, 0.73], ["Te", -0.17, -0.1, 2.7], ["Ge", -0.06, -2.63, 0.68], ["Ge", -2.31, 1.26, 0.68], ["Te", -0.01, 2.47, -1.39], ["Te", 2.13, -1.24, -1.39], ["Te", -2.22, -1.29, -1.33], ["Te", 4.13, -0.04, 2.23], ["Te", 2.04, 3.59, 2.23], ["Te", -2.11, 3.56, 2.22], ["Ge", 3.99, -2.4, 0.62], ["Te", 2.03, -3.61, 2.22], ["Ge", -0.08, 4.66, 0.62], ["Te", -4.18, -0.03, 2.26], ["Te", -2.12, -3.61, 2.26], ["Te", 3.99, 2.31, -1.21]]}}}, "notes": {"on all the methods": ["Charges from +3 to −3 were calculated, in a supercell of 50 atoms whose images lie 10.8 Å apart. There, at one mean-value k-point, away from Γ, VASP relaxed 116 defect structures with PBEsol, and then, with r²SCAN+rVV10, the best at each charge that the defect held. A relaxation stops, often at its first step in the second functional, once it is predicted to gain under 4 meV more in the first or 8 meV in the second (16 after its first step), and that gain is counted. One that runs out of steps may have up to 50 meV left. The size correction (after Kumagai and Oba) uses a static permittivity of 39 to 106 by axis. Of the structures in PBEsol, 60 began from random distortions, at charges of +3, +2, +1, 0, −1, −2 and −3, and eight of these came to no usable end. Where PBEsol left other forms near the best there, the lowest few were relaxed in r²SCAN+rVV10 too. Last, seven in PBEsol began from the best structure of a nearby charge, which led to a lower state at a charge of −2. That stage, with its finds carried to nearby charges, lowered the first supercell's own state by 0.39 eV at +3, 0.44 eV at +2, 0.40 eV at +1, 0.23 eV at 0, 0.67 eV at −1, 0.27 eV at −2 and 0.32 eV at −3. Afterwards the best structure was relaxed again in r²SCAN+rVV10 with another net moment: 0 μB at +1 and 1 μB at 0. Such starting structures were picked by the spins that a hybrid or a second code had found in a first pass, by close d orbitals, or by the next charge's new spin. That gave a lower state, in the first supercell by 0.35 eV at 0 (from 3 to 1 μB). With 0 μB at +1 it is lower in the first supercell but higher in the larger one, and isn't counted. At the end the best structure was also tried with the net moment that a hybrid had found in a first pass: 0 μB at +1. That one was relaxed in r²SCAN+rVV10 in the first supercell and, if it was sound there, in the larger one, which decides. At +1 it gave no clearly lower state that is counted in r²SCAN+rVV10.", "At a charge of +3, +2, +1 and 0 it has moved so far that it is really an interstitial beside a vacancy.", "Only the nearest neighbours are listed, so longer bonds may be left out.", "Every value leaves out spin–orbit coupling, which in r²SCAN+rVV10 narrows the host's gap by 0.10 eV (20%). It is strong in the 5d shell of Ta, so any level or spin that involves that shell is less sure.", "The host was relaxed with its symmetry kept. On a coarser k-mesh that both codes took, VASP's gap with the supercell's PAW files differs from our DFT code's in HSE06 by −0.020 eV (−2.7%), and in DD-RSH-CAM by +0.030 eV (+5.5%).", "DD-RSH-CAM's share of exact exchange comes from the electronic permittivity in r²SCAN, and wasn't made self-consistent. Fitted to the screening in the random-phase approximation on r²SCAN's bands, its inverse range is 1.21 Å⁻¹.", "The search can still miss a lower structure. In 91 settled defects of a random sample, twelve further random starting structures at each charge that they held lowered the least energy at some Fermi level by over 0.1 eV in 11, in r²SCAN's first supercell. The median of those falls was 0.4 eV (17% of the gap), and the largest 1.9 eV. Counting unstable charges too, 27 of 424 states fell by over 0.1 eV. This record's values include no such further random structures.", "At a charge of +3, +2, +1, 0, −2 and −3, the search's last stage replaced its earlier state, for a gain of under 0.5 eV. That earlier state could still be the lower in a larger supercell or a hybrid.", "To scale any error here, 0.1 eV is 14% of this crystal's gap in HSE06. The tests and other runs of ours that the methods' notes cite mostly used earlier builds of the programs."], "on r²SCAN+rVV10": ["Aligned by the mean electrostatic potential, HSE06's valence-band top lies 0.11 eV below r²SCAN+rVV10's, and its conduction-band bottom 0.09 eV above r²SCAN+rVV10's, whose gap is 0.52 eV with the supercell's settings. Unless it is said below, a deep level stays put while those edges move, so its depth changes by that edge's shift.", "With r²SCAN+rVV10, VASP also relaxed the states that are stable or nearly so in a larger supercell, of 100 atoms whose images lie 14.0 Å apart, and corrected them likewise. That changed their energies by +0.03 eV at +3, +0.19 eV at +2, +0.19 eV at +1, +0.32 eV at 0, +0.20 eV at −1, −0.09 eV at −2 and +0.26 eV at −3. In that cell they and the perfect crystal were last relaxed with four k-points in place of one, which by itself changed their energies by up to 0.15 eV, except that a state with a trapped or a widely spread carrier kept one, and takes that change from a state without it. One k-point had distorted the perfect crystal there, by 0.06 Å (root mean square), which the four undid. The first supercell keeps such a distortion, of 0.04 Å in r²SCAN+rVV10, so its structures are less sure. The results include those changes, while the structures and the relaxation that follows a capture are the first cell's. Any other charge takes the change of the nearest one that was repeated. Counting from the valence-band top, the first cell alone gave (+3/+2) at 0.05 eV; (+2/+1) at 0.28 eV; (+1/0) at 0.31 eV. A still larger cell might move (+3/+2), (+1/0) and the formation energy by up to as much again, either way.", "No negative state was found to be stable in the gap (though the crossing (0/−3) lies only 0.06 eV inside the conduction band).", "At a charge of +3, it has 4 Te at 2.63 to 2.79 Å and 3 Ge at 2.79 to 2.82 Å, where Ge had 6 Te at 2.81 to 3.23 Å (of which 3 Te are now 5.32 to 5.35 Å away), and lies 2.7 Å off the site. At a charge of +2, with one unpaired electron and 54% of the atoms' spin on one Ta, it has 4 Te at 2.69 to 2.83 Å and 3 Ge at 2.76 Å, where Ge had 6 Te at 2.81 to 3.23 Å (of which 3 Te are now 5.33 to 5.37 Å away), and lies 2.8 Å off the site. At a charge of +1, with two unpaired electrons and 61% of the atoms' spin on one Ta, it has 3 Ge at 2.71 to 2.77 Å and 4 Te at 2.74 to 2.86 Å, where Ge had 6 Te at 2.81 to 3.23 Å (of which 3 Te are now 5.30 to 5.37 Å away), and lies 2.7 Å off the site. At a charge of 0, with one unpaired electron and 66% of the atoms' spin on one Ta, it has 3 Ge at 2.64 to 2.72 Å and 4 Te at 2.71 to 2.89 Å, where Ge had 6 Te at 2.81 to 3.23 Å (of which 3 Te are now 5.40 to 5.47 Å away), and lies 2.8 Å off the site.", "At a charge of −3 it or the atoms near it can rearrange, but the best such structure that was found misses being stable by 0.19 eV where it comes nearest: it has 3 Ge at 2.67 to 2.83 Å and 6 Te at 2.92 to 3.06 Å, where Ge had 6 Te at 2.81 to 3.23 Å, and lies 0.8 Å off the site, and 3 Ge atoms have moved 0.8 to 1.0 Å towards the defect's site.", "At a charge of +2 the defect can capture an electron from the conduction-band bottom, which frees 0.44 eV. The atoms then move, by 1.5 amu^½ Å in mass-weighted distance, and give 0.06 eV to phonons, so the emission peaks at 0.38 eV. Of that relaxation, 0.03 eV is the correction for the cell's size, mostly for the ions' polarisation beyond it. The motion and its forces are only those within the cell. They relax too little within the cell for the phonons' energy to be told from noise, but by a classical estimate the band is 0.13 eV wide at half its height at 300 K. As it came, that energy is 17 meV, for a Huang–Rhys factor of 3.6, which is only for information. The two states' parabolas cross 0.57 eV up, which is the classical barrier to capture without light. Any error in HSE06's gap passes into these energies. This isn't the light of a transition within Ta's own d or f shells, which wasn't calculated. With so little relaxation the barrier can't be told from noise either. In our tests of an earlier version of this method in GaN, emission peaks were 0.15 to 0.9 eV too low, or 4 to 26% of its gap.", "Where Ta has a partly filled d or f shell, its levels are less sure, since r²SCAN misplaces such a shell. That near the valence-band top, and at so high a charge, (+3/+2) and (+2/+1) may not lie in the gap at all, given the error of the correction for the cell's size.", "These further numbers aren't settled. A state at a charge of −2 isn't counted, since a carrier is too loosely held for this method to be trusted on its energy. If it is counted, then by r²SCAN+rVV10's own states, at +3, +2, +1, 0, −1, −2 and −3, (0/−2) lies 0.12 eV below the conduction-band bottom. A carrier in a wide orbital is counted from its band edge there, and moves with it from r²SCAN to HSE06. The energy of so spread an electron depends on the cell. At its one k-point, the perfect crystal's lowest empty level lies 0.34 eV above the conduction-band bottom.", "The charges +2 and +1 are stable by 0.08 eV at most, which is within this method's error, so they may not all be stable.", "The chemical potentials rest on energies at 0 K in r²SCAN+rVV10, by our DFT code, of the elements, the host and any competing phases, each relaxed within its symmetry and searched for lower magnetic states in small cells. Those phases were picked from lists of known and predicted crystals by earlier calculations and learned potentials' estimates, so one may have been missed. Unmeasured cells that seem to be only the host with a little of the guest weren't counted.", "The potentials depend on a compound of which our lists have no measured structure. If it isn't really so stable, the defect would usually cost less."], "on HSE06": ["Our DFT code then relaxed the perfect cell and nine of the defect's structures in HSE06, on the same lattice but without dispersion forces. The perfect cell's atoms moved by up to 0.01 Å, which gained 0.01 eV, and the defect's structures were given the same moves beforehand. The valence-band top and the gap of 0.72 eV are HSE06's by our DFT code for the crystal's own cell, whose atoms were relaxed likewise, but on a k-mesh and with its symmetry kept. That hardly changed the gap.", "At each structure's end our DFT code searched for a lower electronic state, with the net spin free. The atoms were held in that search, so it can miss a state that is lower only once they have moved. For the states that count it found none more than 0.03 eV lower.", "At a charge of +1 the defect was also relaxed from the structure and spin that it has in DD-RSH-CAM, which gave a lower state than it had until then.", "With r²SCAN+rVV10, VASP also relaxed the states that are stable or nearly so in a larger supercell, of 100 atoms whose images lie 14.0 Å apart, and corrected them likewise. That changed their energies by +0.03 eV at +3, +0.19 eV at +2, +0.19 eV at +1, +0.32 eV at 0, +0.20 eV at −1, −0.09 eV at −2 and +0.26 eV at −3. In that cell they and the perfect crystal were last relaxed with four k-points in place of one, which by itself changed their energies by up to 0.15 eV, except that a state with a trapped or a widely spread carrier kept one, and takes that change from a state without it. One k-point had distorted the perfect crystal there, by 0.06 Å (root mean square), which the four undid. The first supercell keeps such a distortion, of 0.04 Å in r²SCAN+rVV10, so its structures are less sure. HSE06 wasn't run in that cell, and its energies at those charges are given the same changes. A still larger cell might move a level by up to as much again, either way. Any other charge takes the change of the nearest one that was repeated.", "As the Fermi level rises through the gap, the defect's charge goes from +3 to +2, then +1, then 0. (+3/+2) lies 0.17 eV above the valence-band top and 0.55 eV below the conduction-band bottom. (+2/+1) lies 0.24 eV above the valence-band top and 0.48 eV below the conduction-band bottom. (+1/0) lies 0.49 eV above the valence-band top and 0.23 eV below the conduction-band bottom. No negative state was found to be stable in the gap (though the crossing (0/−3) lies only 0.04 eV inside the conduction band).", "Counting from the valence-band top, the study from r²SCAN+rVV10's energies, in the same gap, has (+3/+2) at 0.21 eV; (+2/+1) at 0.28 eV; (+1/0) at 0.44 eV.", "At a charge of +3, it has 4 Te at 2.60 to 2.79 Å and 3 Ge at 2.79 to 2.83 Å, where Ge had 6 Te at 2.81 to 3.24 Å (of which 3 Te are now 5.36 to 5.39 Å away), and lies 2.7 Å off the site. At a charge of +2, with one unpaired electron and 51% of the atoms' spin on one Ta, it has 4 Te at 2.65 to 2.83 Å and 3 Ge at 2.77 Å, where Ge had 6 Te at 2.81 to 3.24 Å (of which 3 Te are now 5.39 to 5.43 Å away), and lies 2.8 Å off the site. At a charge of +1, with two unpaired electrons and 53% of the atoms' spin on one Ta, it has 4 Te at 2.70 to 2.86 Å and 3 Ge at 2.72 to 2.77 Å, where Ge had 6 Te at 2.81 to 3.24 Å (of which 3 Te are now 5.36 to 5.43 Å away), and lies 2.8 Å off the site. At a charge of 0, with one unpaired electron and 59% of the atoms' spin on one Ta, it has 3 Ge at 2.66 to 2.72 Å and 4 Te at 2.69 to 2.87 Å, where Ge had 6 Te at 2.81 to 3.24 Å (of which 3 Te are now 5.40 to 5.47 Å away), and lies 2.8 Å off the site.", "At a charge of −3 it can rearrange, but the best such structure that was found misses being stable by 0.12 eV where it comes nearest: it has 3 Ge at 2.67 to 2.83 Å and 6 Te at 2.91 to 3.02 Å, where Ge had 6 Te at 2.81 to 3.24 Å, and lies 0.8 Å off the site, and 3 Ge atoms have moved 0.8 to 1.0 Å towards the defect's site.", "The defect's own relaxation in HSE06 gained 0.02 eV at +3, 0.04 eV at +2, 0.04 eV at +1, 0.03 eV at 0 and 0.02 eV at −3.", "At a charge of +2 the defect can capture an electron from the conduction-band bottom, which frees 0.48 eV. The atoms then move, by 1.5 amu^½ Å in mass-weighted distance, and give 0.09 eV to phonons, so the emission peaks at 0.39 eV. Of that relaxation, 0.03 eV is the correction for the cell's size, mostly for the ions' polarisation beyond it. The motion and its forces are only those within the cell. They relax too little within the cell for the phonons' energy to be told from noise, but by a classical estimate the band is 0.16 eV wide at half its height at 300 K. As it came, that energy is 18 meV, for a Huang–Rhys factor of 4.8, which is only for information. The two states' parabolas cross 0.44 eV up, which is the classical barrier to capture without light. Any error in HSE06's gap passes into these energies. This isn't the light of a transition within Ta's own d or f shells, which wasn't calculated. With so little relaxation the barrier can't be told from noise either. This hybrid's light, as it's calculated here, wasn't checked against measurement.", "Where Ta has a partly filled d or f shell, its levels are less sure, since its starting structures and spins come from semilocal functionals, and a hybrid too can misplace such a shell. That near the valence-band top, and at so high a charge, (+3/+2) and (+2/+1) may not lie in the gap at all, given the error of the correction for the cell's size.", "These further numbers aren't settled. States at a charge of −1 and −2 aren't counted, since a carrier is held only weakly or loosely, and a distortion that wasn't calculated might trap it. If they are counted, then by HSE06's own states, at +3, +2, +1, 0, −1, −2 and −3, (0/−2) lies 0.20 eV below the conduction-band bottom, and the uncounted state at a charge of −1 misses being stable by 0.05 eV. The energy of so spread an electron depends on the cell. At its one k-point, the perfect crystal's lowest empty level lies 0.38 eV above the conduction-band bottom, and the electron gains up to 0.10 eV by exchange with itself.", "The charge +2 is stable by only 0.03 eV, which is within this method's error, so it may not be stable at all."], "on DD-RSH-CAM": ["Our DFT code then relaxed the perfect cell and nine of the defect's structures in DD-RSH-CAM, on the same lattice but without dispersion forces. The perfect cell's atoms moved by up to 0.01 Å, which gained 0.01 eV, and the defect's structures were given the same moves beforehand. The valence-band top and the gap of 0.54 eV are DD-RSH-CAM's by our DFT code for the crystal's own cell, whose atoms were relaxed likewise, but on a k-mesh and with its symmetry kept. That narrowed the gap by 0.01 eV. DD-RSH-CAM's share of exact exchange falls from 100% at short range to 3% at long range, which is the inverse of the crystal's electronic permittivity, and is half way between at 0.4 Å.", "At each structure's end our DFT code searched for a lower electronic state, with the net spin free. The atoms were held in that search, so it can miss a state that is lower only once they have moved. At a charge of +1 the state that counts is that search's, with no net spin, and lies 0.08 eV below the state with two unpaired electrons from which the search began, which is part of its gain on relaxing.", "At a charge of +1 the defect was also relaxed from the structure and spin that it has in HSE06, which gave no clearly lower state that it holds tightly.", "With r²SCAN+rVV10, VASP also relaxed the states that are stable or nearly so in a larger supercell, of 100 atoms whose images lie 14.0 Å apart, and corrected them likewise. That changed their energies by +0.03 eV at +3, +0.19 eV at +2, +0.19 eV at +1, +0.32 eV at 0, +0.20 eV at −1, −0.09 eV at −2 and +0.26 eV at −3. In that cell they and the perfect crystal were last relaxed with four k-points in place of one, which by itself changed their energies by up to 0.15 eV, except that a state with a trapped or a widely spread carrier kept one, and takes that change from a state without it. One k-point had distorted the perfect crystal there, by 0.06 Å (root mean square), which the four undid. The first supercell keeps such a distortion, of 0.04 Å in r²SCAN+rVV10, so its structures are less sure. DD-RSH-CAM wasn't run in that cell, and its energies at those charges are given the same changes. A still larger cell might move a level by up to as much again, either way. Any other charge takes the change of the nearest one that was repeated. But the hybrid's state takes +0.32 eV at +1 instead, which is r²SCAN+rVV10's change for another of its structures or spins.", "As the Fermi level rises through the gap, the defect's charge goes from +3 to +2, then +1, then 0. (+3/+2) lies 0.08 eV above the valence-band top and 0.46 eV below the conduction-band bottom. (+2/+1) lies 0.20 eV above the valence-band top and 0.33 eV below the conduction-band bottom. (+1/0) lies 0.28 eV above the valence-band top and 0.25 eV below the conduction-band bottom. No negative state was found to be stable in the gap (though the crossing (0/−3) lies only 0.13 eV inside the conduction band).", "Counting from the valence-band top, the study from r²SCAN+rVV10's energies, in HSE06's gap of 0.7 eV, has (+3/+2) at 0.21 eV; (+2/+1) at 0.28 eV; (+1/0) at 0.44 eV. That puts (+3/+2) 0.51 eV, (+2/+1) 0.44 eV and (+1/0) 0.28 eV below HSE06's conduction-band bottom.", "At a charge of +3, it has 4 Te at 2.61 to 2.80 Å and 3 Ge at 2.79 to 2.82 Å, where Ge had 6 Te at 2.82 to 3.22 Å (of which 3 Te are now 5.35 to 5.39 Å away), and lies 2.8 Å off the site. At a charge of +2, with one unpaired electron and 47% of the atoms' spin on one Ta, it has 4 Te at 2.66 to 2.83 Å and 3 Ge at 2.76 Å, where Ge had 6 Te at 2.82 to 3.22 Å (of which 3 Te are now 5.39 to 5.42 Å away), and lies 2.8 Å off the site. At a charge of +1, it has 4 Te at 2.67 to 2.86 Å and 3 Ge at 2.69 to 2.73 Å, where Ge had 6 Te at 2.82 to 3.22 Å (of which 3 Te are now 5.43 to 5.47 Å away), and lies 2.9 Å off the site. At a charge of 0, with one unpaired electron and 57% of the atoms' spin on one Ta, it has 3 Ge at 2.67 to 2.72 Å and 4 Te at 2.67 to 2.88 Å, where Ge had 6 Te at 2.82 to 3.22 Å (of which 3 Te are now 5.41 to 5.47 Å away), and lies 2.9 Å off the site.", "At a charge of −3 it can rearrange, but the best such structure that was found misses being stable by 0.39 eV where it comes nearest: it has 3 Ge at 2.71 to 2.85 Å and 6 Te at 2.92 to 3.02 Å, where Ge had 6 Te at 2.82 to 3.22 Å, and lies 0.8 Å off the site, and 3 Ge atoms have moved 0.8 to 1.0 Å towards the defect's site.", "The defect's own relaxation in DD-RSH-CAM gained 0.01 eV at +3, 0.03 eV at +2, 0.11 eV at +1, 0.02 eV at 0 and 0.01 eV at −3.", "At a charge of 0 the defect can capture a hole from the valence-band top, which frees 0.28 eV. The atoms then move, by 1.4 amu^½ Å in mass-weighted distance, and give 0.06 eV to phonons, so the emission peaks at 0.23 eV. They relax too little within the cell for the phonons' energy to be told from noise, but by a classical estimate the band is 0.13 eV wide at half its height at 300 K. As it came, that energy is 17 meV, for a Huang–Rhys factor of 3.3, which is only for information. The two states' parabolas cross 0.23 eV up, which is the classical barrier to capture without light. Any error in DD-RSH-CAM's gap passes into these energies. This isn't the light of a transition within Ta's own d or f shells, which wasn't calculated. With so little relaxation the barrier can't be told from noise either. This hybrid's light, as it's calculated here, wasn't checked against measurement. This capture's relaxation rests on one k-point in the first supercell, and has no usable check on more. ", "Where Ta has a partly filled d or f shell, its levels are less sure, since its starting structures and spins come from semilocal functionals, and a hybrid too can misplace such a shell. That near the valence-band top, and at so high a charge, (+3/+2) and (+2/+1) may not lie in the gap at all, given the error of the correction for the cell's size.", "These further numbers aren't settled. States at a charge of −1 and −2 aren't counted, since a carrier is held only weakly or loosely, and a distortion that wasn't calculated might trap it. If they are counted, then by DD-RSH-CAM's own states, at +3, +2, +1, 0, −1, −2 and −3, (0/−2) lies 0.16 eV below the conduction-band bottom, and the uncounted state at a charge of −1 misses being stable by 0.06 eV. The energy of so spread an electron depends on the cell. At its one k-point, the perfect crystal's lowest empty level lies 0.37 eV above the conduction-band bottom, and the electron gains up to 0.05 eV by exchange with itself.", "The charges +2 and +1 are stable by 0.06 eV at most, which is within this method's error, so they may not all be stable."]}, "run_times": ["HSE06 single point, with a search for lower states, in our DFT code, 2 runs (50 atoms): 167 to 676 s each on 8 vCPUs (AMD EPYC, Intel Xeon).", "HSE06 relaxation, with a search for lower states, in our DFT code, 10 runs (50 atoms): 144 to 1,925 s each on 8 vCPUs (AMD EPYC, Intel Xeon).", "HSE06 band edges of the host in our DFT code (2 atoms): 6 s on 16 vCPUs (AMD EPYC).", "HSE06 relaxation of the host's own cell in our DFT code (2 atoms): 12 s on 8 vCPUs (AMD EPYC).", "HSE06 band edges of the host in our DFT code (2 atoms): 37 s on 8 vCPUs (Intel Xeon).", "DD-RSH-CAM single point, with a search for lower states, in our DFT code, 2 runs (50 atoms): 188 to 220 s each on 8 vCPUs (AMD EPYC).", "DD-RSH-CAM relaxation, with a search for lower states, in our DFT code, 10 runs (50 atoms): 124 to 2,059 s each on 8 vCPUs (AMD EPYC, Intel Xeon).", "DD-RSH-CAM band edges of the host in our DFT code (2 atoms): 9 s on 16 vCPUs (AMD EPYC).", "DD-RSH-CAM relaxation of the host's own cell in our DFT code (2 atoms): 9 s on 8 vCPUs (AMD EPYC).", "DD-RSH-CAM band edges of the host in our DFT code (2 atoms): 42 s on 8 vCPUs (Intel Xeon).", "HSE06 single point of a reference in our DFT code, 2 runs (1 to 2 atoms): 13 to 16 s each on 8 vCPUs (AMD EPYC).", "r²SCAN+rVV10 single point, with a search for lower states, in our DFT code, 5 runs (50 atoms): 58 to 398 s each on 8 vCPUs (AMD EPYC, Intel Xeon).", "r²SCAN+rVV10 single point of a reference in our DFT code, 2 runs (1 to 2 atoms): 4 to 5 s each on 8 vCPUs (AMD EPYC, Intel Xeon)."]}